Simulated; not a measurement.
{"formula": "Sr2Ti6O13", "space_group": "C2/m", "property": "effective masses", "method": {"name": "r²SCAN+U without spin–orbit coupling or phonons, as the bare bands' conductivity masses, averaged over each edge's carriers at 300 K", "program": "The DFT code and BoltzTraP2 26.3.1"}, "notes": ["A carrier's mass is the harmonic mean over directions.", "The distance to the next band is the least at one k-point, among the states within 0.1 eV of the edge.", "The masses are averaged over magnetic domains.", "The moments are held in their order, which a real crystal may have lost at 300 K. Another order, even of nearly the same energy, can halve or double a heavy mass.", "Values are capped at 50 mₑ. A heavier mass is only rough, and the interpolation's noise can make it far too light.", "These masses can depend strongly on the U, and with the same U two codes differed by a quarter in one of our tests. Real carriers in such a crystal may hop as small polarons, which are left out.", "The remaining notes are on the crystal's structure and ground state.", "r²SCAN+U can choose the wrong magnetic order, or give one to a crystal that really has none.", "A U can give moments to a compound with one d electron that really has none, as it does the metal SrVO₃, and VO₂, whose ions really pair."], "caution": "Some of these results are doubtful; see the notes after them.", "values": {"electron_mass_mₑ": 7.5, "electron_masses_by_direction_mₑ": {"along b": 5.4, "along a": 6.3, "normal to the ab plane": 20}, "electron_density_of_states_mass_mₑ": 8.6, "effective_density_of_conduction_states_at_300_K_per_cm3": 6.3e+20, "distance_to_the_next_conduction_band_of_its_spin_eV": 0.0, "hole_mass_mₑ": 11, "hole_masses_by_direction_mₑ": {"along b": 3.8, "at 5° from the normal to the bc plane": "over 50", "at 5° from c": "over 50"}, "hole_density_of_states_mass_mₑ": 11, "effective_density_of_valence_states_at_300_K_per_cm3": 9.6e+20, "distance_to_the_next_valence_band_of_its_spin_eV": 0.04}, "structure": {"cell": {"a": 14.824, "b": 3.894, "c": 9.111, "beta": 98.34}, "sites": [["Sr", "4i", 0.4514, 0, 0.2213], ["Ti", "4i", 0.1209, 0, 0.0982], ["Ti", "4i", 0.1644, 0, 0.4435], ["Ti", "4i", 0.2446, 0, 0.7745], ["O", "2a", 0, 0, 0], ["O", "4i", 0.0647, 0, 0.2996], ["O", "4i", 0.1249, 0, 0.6205], ["O", "4i", 0.1656, 0, 0.9153], ["O", "4i", 0.2362, 0, 0.2494], ["O", "4i", 0.3006, 0, 0.5692], ["O", "4i", 0.376, 0, 0.8862]], "relaxed_in": "r²SCAN+U (U = 1.4 eV on Ti)", "starting_structure": "a measured one from the Crystallography Open Database"}, "ground_state": {"method": "r²SCAN+U", "program": "dft", "energy_above_hull_meV_per_atom": 14, "magnetic_order": "antiferromagnetic"}, "notes_on_the_results": {"notes": ["Holes: 3.83 mₑ along b, 120 at 5° from the normal to the bc plane and 520 at 5° from c, with a harmonic mean of 11.1. Their density-of-states mass, with all bands and valleys, is 11.4 mₑ. At the edge's own wavevector, the next band of its spin lies 0.08 eV lower. Among the states within 0.1 eV of the edge, that vertical distance falls to about 0.04 eV.", "The gap of these bands, 0.80 eV, is well under HSE06's, 1.39, but HSE06 can overstate the gaps of such compounds, so either may be the nearer.", "The magnetic cell is twice as large as the crystal's primitive cell. That folds the bands, so the next band can be the same one, brought from another wavevector."], "on_the_method": {"known_error": "We have no test on magnets or on bands as narrow as its electrons' and holes', whose masses depend strongly on the functional and the U, and whose real carriers often hop as small polarons."}}, "run_times": {"this_property": ["r²SCAN+U single point with band energies, 5 runs (42 atoms, 80 k-points, spin-polarised): from 83 s (bands at 61 k-points) to 10 min (bands at 320 k-points) on 16 vCPUs, summing to 34 min.", "BoltzTraP2, band interpolation and Boltzmann transport (42 atoms, 20 bands, 592 irreducible k-points): 16 s on 4 vCPUs (AMD EPYC).", "Together these used 9.0 vCPU-hours."]}}